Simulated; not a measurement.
{"formula": "La3CrN5", "space_group": "I4/mcm", "property": "elastic stiffness", "method": {"name": "r²SCAN, from the stresses under strains of about 1% with the atoms relaxed, at 0 K", "program": "dft", "known_error": "In our tests of r²SCAN on semiconductors and insulators without moments, the bulk modulus was typically 6% from the measured one (167 crystals), and the shear modulus 4%, mostly too high (57)."}, "notes": ["The constants are the independent ones, in Voigt's notation, with x along a and y in the plane of a and b.", "The first three moduli are a polycrystal's, as Hill's means of Reuss's and Voigt's bounds, and they give the sound speeds and the Debye temperature. The hydrostatic bulk modulus is a single crystal's, in the limit of zero pressure. The minimum conductivity is Cahill's estimate of what vibrations alone would carry in the same solid fully disordered, at high temperature, and isn't the crystal's.", "An elastically stable crystal can still have unstable vibrations."], "values": {"bulk_modulus_GPa": 141, "shear_modulus_GPa": 73.0, "young_modulus_GPa": 187, "poisson_ratio": 0.28, "elastically_stable": true, "elastic_constants_GPa": {"C11": 213, "C12": 87.4, "C13": 106, "C33": 254, "C44": 89.8, "C66": 64.3}, "density_g_per_cm3": 6.74, "hydrostatic_bulk_modulus_GPa": 140, "bulk_modulus_bounds_GPa": [140, 142], "shear_modulus_bounds_GPa": [71.8, 74.1], "universal_anisotropy_index": 0.18, "bulk_over_shear_modulus": 1.93, "young_moduli_along_x_y_z_GPa": [157, 157, 179], "linear_compressibilities_along_x_y_z_per_TPa": [2.75, 2.75, 1.64], "longitudinal_sound_speed_km_per_s": 5.95, "transverse_sound_speed_km_per_s": 3.29, "mean_sound_speed_km_per_s": 3.67, "debye_temperature_K": 445, "minimum_lattice_thermal_conductivity_W_per_m_K": 1.2}, "structure": {"cell": {"a": 6.866, "c": 11.27}, "sites": [["La", "4a", 0, 0, 0.25], ["La", "8h", 0.1749, 0.6749, 0], ["Cr", "4b", 0, 0.5, 0.25], ["N", "4c", 0, 0, 0], ["N", "16l", 0.1412, 0.6412, 0.3428]], "relaxed_in": "r²SCAN", "starting_structure": "a calculated one from the Alexandria database"}, "ground_state": {"method": "r²SCAN", "program": "dft", "energy_above_hull_meV_per_atom": 0, "magnetic_order": "none"}, "notes_on_the_results": {"notes": ["The remaining notes are on the crystal's structure and ground state.", "At its size, the gap in r²SCAN is typically 20 to 40% too narrow, by our tests, and can be under half the real one."]}, "run_times": {"this_property": ["r²SCAN relaxation in a fixed cell for the elastic constants, 5 runs (18 atoms, 200 k-points): from 11 s (1 step) to 35 s (5 steps) on 16 vCPUs (AMD EPYC), summing to 2.1 min."]}}